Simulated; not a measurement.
{"formula": "Sr2MgIr3Sn4", "space_group": "P-4m2", "property": "Bader charges", "method": {"name": "r²SCAN, with Bader's analysis of the density", "program": "our DFT code", "known_error": "In our tests on over 100 crystals, our DFT code's and VASP's mean charges of an element differed by 0.01 e in the median, and by about 0.3 e at most, in perchlorates, where our DFT code's match a calculation with all the electrons."}, "notes": ["Sites are numbered by element in the order of the structure's list, and are given only where an element's atoms differ by 0.05 e or more.", "A Bader charge is not an oxidation state: in a salt it's usually smaller, and in an alloy it also counts how the atoms share the space.", "Our own script averages the atoms' charges, and gives any maximum of the density on a bond between two like atoms of a non-metal or metalloid to those atoms.", "Electrons between the atoms, as in an electride, count as an atom's unless the density has a maximum there.", "The values leave out spin–orbit coupling."], "structure": {"cell": {"a": 4.522, "c": 11.32}, "sites": [["Sr", "2g", 0, 0.5, 0.257], ["Mg", "1a", 0, 0, 0], ["Ir", "1b", 0.5, 0.5, 0], ["Ir", "2g", 0, 0.5, 0.6258], ["Sn", "1c", 0.5, 0.5, 0.5], ["Sn", "1d", 0, 0, 0.5], ["Sn", "2g", 0, 0.5, 0.8591]], "relaxed_in": "r²SCAN", "starting_structure": "a calculated one from the Alexandria database"}, "values": {"mean_charges_e": {"Sr": 1.41, "Mg": 1.53, "Ir": -1.49, "Sn": 0.03}, "charges_of_unlike_sites_e": {"Sn1": 0.55, "Sn2": 0.56, "Sn3": -0.5}, "mean_basin_volumes_Å3": {"Sr": 19.0, "Mg": 6.8, "Ir": 29.2, "Sn": 24.8}}, "ground_state": {"method": "r²SCAN", "program": "our DFT code", "energy_above_hull_meV_per_atom": 89, "magnetic_order": "none"}, "run_times": {"this_property": ["Our DFT code, r²SCAN single point with Bader charges (10 atoms, 384 k-points): 69 s on 4 vCPUs (Intel Xeon)."]}}